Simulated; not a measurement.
{"formula": "La3Au2", "space_group": "I4/mmm", "property": "orbital make-up of the electronic states", "method": {"name": "r²SCAN, with Löwdin's projections of the states", "program": "our DFT code", "known_error": "In our tests on 61 crystals, our DFT code and VASP agreed within 0.05 eV on a centre and 1 point on a share nine times in ten, but another choice of orbitals often changes a share by 10 to 60% of itself, and typically moves a centre by 0.1 eV, or by 0.3 for an early metal's d and 0.7 for a metal's p."}, "notes": ["Our DFT code projects the states on free atoms' orbitals, made orthogonal by Löwdin's method, and our own script averages over energy, so counts and shares are approximate.", "A shell's centre is the mean energy of the middle 80% of its filled states, over all its element's atoms, and its marks are the means around their 10% and 90% points. Its count includes its share of the bonds, so a formally empty shell has one too.", "Energies are from the Fermi level, and states are counted down to −12 eV, or −17 for La 5d. A shell may have gaps between its marks, so its centre is a mean and needn't be a level. Weight in a distant band can pull a mark far out, and the centre too.", "Densities of states are of both spins, and are converged to about 5%, except beside narrow peaks and in dips. Those at the Fermi level are averaged over about 0.1 eV, so beside a steep edge they take in its tail.", "The rest of the states lies in shells that aren't named, such as most elements' outer s, or in no orbital, as between the atoms. Most metals' empty p shells aren't projected on, so their neighbours' counts and shares take in part of that weight.", "The d shell of La is wide enough to take in part of the neighbours' states, so its weight in the filled states and at the Fermi level can be too high.", "The f shell of La is empty in the free atom, so its count is mixed in from other states, and its weight in the filled states and at the Fermi level depends much on the projection.", "These states are calculated without spin–orbit coupling, which would split Au 5d.", "The remaining notes are on the crystal's structure and ground state.", "r²SCAN can give a metal moments that are too large, or that the real one lacks, and can choose the wrong order."], "caution": "The crystal's structure or ground state is in some doubt; see the notes after the results.", "values": {"filled_shells": {"La 5d": {"electrons_per_atom": 2.2, "centre_eV": -1.79, "lower_mark_eV": -5.0, "upper_mark_eV": -0.2}, "La 4f": {"electrons_per_atom": 0.2, "centre_eV": -1.66, "lower_mark_eV": -4.9, "upper_mark_eV": -0.1}, "Au 5d": {"electrons_per_atom": 9.5, "centre_eV": -4.84, "lower_mark_eV": -5.2, "upper_mark_eV": -4.2}}, "states_at_the_fermi_level_per_eV_per_atom": 0.89, "mean_states_per_eV_per_atom_in_ranges_from_the_fermi_level": {"−1.5 to 0 eV": 0.81, "−0.3 to 0 eV": 0.87, "0 to 0.3 eV": 0.76, "0 to 1.5 eV": 1.49}, "shares_at_the_fermi_level_percent": {"La 5d": 70, "La 4f": 8, "Au 5d": 4, "the rest": 18}, "states_at_the_fermi_level_per_eV_per_atom_of_its_element": {"La 5d": 1.04, "La 4f": 0.12, "Au 5d": 0.096}}, "structure": {"cell": {"a": 3.81, "c": 20.286}, "sites": [["La", "2a", 0, 0, 0], ["La", "4e", 0, 0, 0.1802], ["Au", "4e", 0, 0, 0.405]], "relaxed_in": "r²SCAN", "starting_structure": "a calculated one from the Alexandria database"}, "ground_state": {"method": "r²SCAN", "program": "our DFT code", "energy_above_hull_meV_per_atom": 60, "magnetic_order": "antiferromagnetic"}, "notes_on_the_results": {"notes": ["Within 1.5 eV of the Fermi level the density of states, per eV and atom and averaged over about 0.1 eV, is highest (3.65) at the upper end of that range. Within 1.5 eV of the Fermi level it is lowest (0.46) at the lower end of that range.", "The remaining notes are on the crystal's structure and ground state.", "Another structure of this formula, one built by analogy with a form of Y₃Au₂, in space group P4/mbm, lies 24 meV per atom below the crystal."]}, "run_times": {"this_property": ["Our DFT code, r²SCAN single point with density of states (10 atoms, 243 k-points, 1,156-point k-mesh for the density of states, spin-polarised): 41 s on 16 vCPUs (AMD EPYC)."]}}